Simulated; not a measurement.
{"formula": "Ti4NiSb2", "space_group": "I4/mcm", "property": "relaxed structure and formation energy", "method": {"name": "r²SCAN", "program": "dft", "known_error": "On compounds other than oxides and halides in our tests, it missed measured formation enthalpies by 0.06 eV per atom and volumes by 1.6% on average. Its competing phases and elements may have used any of our builds. Put on one zero, their energies agreed within 0.13 meV per atom in nine of ten, but about one magnetic run in fifty ended in another state."}, "notes": ["A learned potential took the relaxation's first steps, and DFT finished it. No distortion of lower symmetry was looked for, except any that an order of spins or orbitals brings, so the crystal may be unstable against one.", "The values with spin–orbit coupling rest on a further run, with no atom moved and the spins started along c. All the others leave it out.", "The hull is built from a list of measured and predicted phases of these elements, in the same method. Most of those were relaxed by a learned potential and then loosely by DFT, which in a few left the potential's cell as it was.", "In our tests the cohesive energies of 22 transition metals missed by 0.4 eV per atom on average, and a compound carries its elements' errors in proportion.", "The states at the Fermi level are averaged over about 0.1 eV.", "The formation energy is relative to ω-Ti (lower in r²SCAN than its usual form), ferromagnetic fcc Ni and rhombohedral Sb.", "Our list of phases has no other structure of this formula, so none was compared.", "r²SCAN can give a metal moments that are too large, or that the real one lacks, and can choose the wrong order."], "values": {"formation_energy_eV_per_atom": -0.521, "energy_above_hull_meV_per_atom": 41, "cohesive_energy_eV_per_atom": 4.59, "band_gap_eV": 0.0, "states_at_fermi_level_per_eV_per_atom": 0.51, "unenhanced_sommerfeld_coefficient_mJ_per_K2_per_mol_of_atoms": 1.2, "density_g_per_cm3": 6.33, "volume_Å3_per_atom": 18.51, "magnetic_order": "antiferromagnetic", "kind_of_order_is_decided_in_this_method": true, "net_moment_μB_per_formula_unit": 0.0, "formation_energy_with_spin_orbit_eV_per_atom": -0.52, "band_gap_with_spin_orbit_eV": 0.0, "states_at_fermi_level_with_spin_orbit_per_eV_per_atom": 0.51, "dimensions_of_bonding": 3, "is_polar": false, "nearest_neighbours_Å": {"Ni–Ni": 2.39, "Ti–Ni": 2.57, "Ti–Sb": 2.82}, "neighbours": {"Ti": "2 Ni at 2.57 Å, 4 Sb (1 at 2.82, 1 at 2.92 and 2 at 2.94 Å) and 7 Ti at 2.91 to 3.22 Å", "Ni": "2 Ni at 2.39 Å and 8 Ti at 2.57 Å", "Sb": "8 Ti (2 at 2.82, 2 at 2.92 and 4 at 2.94 Å)"}, "shortest_distances_of_other_pairs_Å": {"Sb–Sb": 3.86}, "lowest_mixture_of_other_formulas": [{"formula": "Ti10NiSb5", "space_group": "I422", "share_of_atoms": 0.854, "formation_energy_eV_per_atom": -0.568, "structure_is_by_analogy": true}, {"formula": "TiNi3", "space_group": "P6_3/mmc", "share_of_atoms": 0.094, "formation_energy_eV_per_atom": -0.465, "structure_is_from": "the Materials Project"}, {"formula": "Ti3Ni4Sb4", "space_group": "I-42m", "share_of_atoms": 0.052, "formation_energy_eV_per_atom": -0.629, "structure_is_from": "OQMD"}], "energy_above_that_mixture_meV_per_atom": 41}, "structure": {"cell": {"a": 10.405, "c": 4.787}, "sites": [["Ti", "16k", 0.0797, 0.2036, 0], ["Ni", "4a", 0, 0, 0.25], ["Sb", "8h", 0.1456, 0.6456, 0]], "relaxed_in": "r²SCAN", "before_relaxation": {"source": "a calculated one, made by putting other elements into a structure from the Materials Project or the Crystallography Open Database and relaxing it with the learned potential PET-OMat", "space_group": "I4/mcm", "cell": {"a": 10.378, "c": 4.777}, "sites": [["Ti", "16k", 0.0838, 0.2023, 0], ["Ni", "4a", 0, 0, 0.25], ["Sb", "8h", 0.1409, 0.6409, 0]]}}, "notes_on_the_results": {"notes": ["The relaxed crystal is itself among the listed phases, one built by analogy with a form of Ti₄NiBi₂."]}, "run_times": {"relaxation_and_ground_state": ["The learned potential PET-OMat, first guess at the structure, which DFT may not use (14 atoms): 9 s on 4 vCPUs (AMD EPYC).", "r²SCAN single point, 14 runs: from 8 s (14 atoms, 45 k-points, spin-polarised) to 1.8 min (28 atoms, 80 k-points, spin-polarised, light settings) on 4 vCPUs, summing to 11 min.", "r²SCAN single point, 21 runs (spin-polarised): from 9 s (14 atoms, 320 k-points) to 80 s (14 atoms, 160 k-points, light settings) on 16 vCPUs, summing to 10 min.", "r²SCAN single point (14 atoms, 160 k-points, spin-polarised, light settings): 5 s on one H100 GPU.", "r²SCAN relaxation (14 atoms, 160 k-points, spin-polarised, 5 steps): 15 s on 16 vCPUs (AMD EPYC).", "r²SCAN relaxation, 5 runs (spin-polarised): from 60 s (14 atoms, 160 k-points, 6 steps) to 2.5 min (28 atoms, 72 k-points, 5 steps) on 4 vCPUs, summing to 9.4 min.", "r²SCAN single point, 19 runs (14 atoms, 160 k-points, spin-polarised, light settings): 3.6 to 20 min each on 4 vCPUs, summing to 2.8 h.", "r²SCAN single point, 28 runs (14 atoms, 160 k-points, spin-polarised, light settings): 43 s to 8.9 min each on 16 vCPUs, summing to 1.7 h.", "r²SCAN single point, 3 runs (14 atoms, 160 k-points, spin-polarised, light settings): 16 to 87 s each on one H100 GPU, summing to 2.2 min.", "r²SCAN single point, with its SCF unconverged, 5 runs (14 atoms, 160 k-points, spin-polarised, light settings): 9.2 to 20 min each on 4 vCPUs, summing to 77 min.", "r²SCAN relaxation (14 atoms, 160 k-points, spin-polarised, 7 steps): 25 min on 4 vCPUs (Intel Xeon 6975P-C).", "r²SCAN single point with band energies (28 atoms, 160 k-points, bands at 72 k-points, spin-polarised): 77 s on 16 vCPUs (AMD EPYC).", "r²SCAN single point with density of states (28 atoms, 32 k-points, 256-point k-mesh for the density of states, spin-polarised): 1.8 min on 4 vCPUs (AMD EPYC).", "r²SCAN+SOC single point with density of states (28 atoms, 32 k-points, 256-point k-mesh for the density of states): 12 min on 16 vCPUs (AMD EPYC).", "Together these used 53 vCPU-hours and 2.2 min of an H100."]}}